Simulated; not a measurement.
{"formula": "MnNiSb", "space_group": "F-43m", "property": "relaxed structure and ground state", "method": {"name": "r²SCAN+rVV10", "program": "dft", "spin_orbit_shift_from": {"band gap": "r²SCAN+rVV10+SOC", "formation energy": "r²SCAN+rVV10+SOC"}, "in_general": "The crystal is relaxed with density functional theory in a plane-wave PAW code, using r²SCAN+rVV10, with spin. That is r²SCAN, a meta-GGA functional, with the nonlocal rVV10 term for dispersion forces. DFT starts from a learned potential's guess (PET-MAD or PET-OMat) where that lies near the starting structure, and from the starting structure too where the guess goes far. A few collinear magnetic orders are tried wherever a moment survives, and the relaxation keeps the starting symmetry unless such an order lowers it. All this is at 0 K, for perfectly ordered crystals, without zero-point energy, spin–orbit coupling or a Hubbard U.", "caveats": ["In our tests, without rVV10, r²SCAN made most magnetic metals' net moments too large, a few by over half. A weak moment can be several times too large, and even a large one may not be real."]}, "notes": ["In our tests, without rVV10, r²SCAN made most magnetic metals' net moments too large, a few by over half. A weak moment can be several times too large, and even a large one may not be real."], "structure": {"cell": {"a": 5.865}, "sites": [["Mn", "4a", 0, 0, 0], ["Ni", "4c", 0.25, 0.25, 0.25], ["Sb", "4b", 0.5, 0.5, 0.5]], "relaxed_in": "r²SCAN+rVV10", "starting_structure": "a measured one from the Crystallography Open Database", "before_relaxation": {"space_group": "F-43m", "cell": {"a": 5.927}, "sites": [["Mn", "4a", 0, 0, 0], ["Ni", "4c", 0.25, 0.25, 0.25], ["Sb", "4b", 0.5, 0.5, 0.5]]}}, "values": {"volume_Å3_per_atom": 16.81, "density_g_per_cm3": 7.75, "formation_energy_eV_per_atom": -0.383, "cohesive_energy_eV_per_atom": 4.11, "band_gap_eV": 0.0, "formation_energy_with_spin_orbit_eV_per_atom": -0.379, "band_gap_with_spin_orbit_eV": 0.0, "magnetic_order": "ferromagnetic", "net_spin_moment_μB_per_formula_unit": 4.05, "largest_atomic_spin_moment_μB": 3.86}, "measured": ["Measured at an unlisted temperature: a = 5.927 Å (Otto et al., Journal of Physics: Condensed Matter 1, 2341, 1989; COD 1538915). The relaxed volume is 3.1% smaller."], "notes_on_the_results": {"notes": ["Relaxed MnNiSb: space group F-43m, 3 atoms in the primitive cell, 16.81 Å³ per atom, 7.75 g/cm³", "Neighbours: Mn has 4 Ni at 2.54 Å and 6 Sb at 2.93 Å. Ni has 4 Sb at 2.54 Å and 4 Mn at 2.54 Å. Sb has 4 Ni at 2.54 Å and 6 Mn at 2.93 Å.", "Formation energy: −0.383 eV per atom, from antiferromagnetic δ-Mn (space group Im-3m, lower in r²SCAN+rVV10 than its usual form), ferromagnetic fcc Ni (space group Fm-3m) and rhombohedral Sb (space group R-3m).", "Magnetism: ferromagnetic, with a net moment of 4.05 μB per formula unit (μ₀M = 0.935 T). The moments within atomic spheres, whose radii are about 0.4 of each atom's shortest bond and so grow with it, are Mn 3.86, Ni 0.19, Sb −0.06 μB.", "This is the lowest state found from five collinear starts. On the structure relaxed from parallel spins, rougher runs with fewer k-points give the states these energies in meV per Mn, by the share of Mn–Mn pairs that are opposed: parallel, 0; 1/4 at 4.15 Å and half at 5.86 Å, +86; 2/3 at 4.15 Å and none at 5.86 Å, +170; 2/3 at 4.15 Å and 1/3 at 5.86 Å, +196. With each relaxed and with the full k-points, the best other state of short period lies 170 meV per Mn higher. An order that turns over less often, as with two layers up and two down, or unevenly, as with one spin in four, lies closer to parallel spins, at +86 meV per Mn in the rougher runs, but isn't counted as the best other state. The list leaves out further states, from +207 up.", "Band gap (r²SCAN+rVV10): none, so it is a metal. The density of states at the Fermi level, averaged over about 0.1 eV, is 0.28 per eV per atom. Its spin polarisation is 58%, in favour of the majority spin. It isn't a half-metal: the minority spin has a gap of 0.55 eV, but the Fermi level lies 0.18 eV below it.", "In r²SCAN+rVV10 it is a metal with spin–orbit coupling and without it. The coupling raises the density of states at the Fermi level by 0.01 per eV per atom, to 0.29.", "Spin moments in μB with the coupling (and without it, on the same k-mesh), started from the ground state's own along c: Mn 3.85 (3.85), Ni 0.19 (0.19), net 4.04 (4.04) per formula unit. Orbital moments aren't counted.", "In r²SCAN+rVV10 the coupling raises the formation energy by 0.004 eV per atom, to −0.379."]}, "run_times": {"this_calculation": ["r²SCAN+rVV10 single point, 7 runs (spin-polarised): from 4 s (3 atoms, 6×6×6 k-mesh) to 19 s (6 atoms, 864 k-points) on 4 vCPUs (AMD EPYC), summing to 50 s.", "r²SCAN+rVV10 single point, 2 runs (12 atoms, spin-polarised, light settings): 10 s (256 k-points) and 12 s (216 k-points) on 16 vCPUs (AMD EPYC).", "r²SCAN+rVV10 relaxation (3 atoms, 9×9×9 k-mesh, spin-polarised, 4 steps): 6 s on 4 vCPUs (AMD EPYC).", "r²SCAN+rVV10 relaxation, 2 runs (spin-polarised): 7 s (3 atoms, 16×16×16 k-mesh, 4 steps) and 7 s (6 atoms, 392 k-points, 5 steps) on 16 vCPUs (AMD EPYC).", "r²SCAN+rVV10 single point with band energies, 3 runs (3 atoms, 16×16×16 k-mesh, spin-polarised): from 9 s (bands at 22 k-points) to 11 s (bands at 145 k-points) on 4 vCPUs (AMD EPYC), summing to 29 s.", "r²SCAN+rVV10 single point with density of states (3 atoms, 14×14×14 k-mesh, spin-polarised): 9 s on 4 vCPUs (AMD EPYC).", "r²SCAN+rVV10+SOC single point with density of states (3 atoms, 14×14×14 k-mesh): 55 s on 16 vCPUs (AMD EPYC).", "Together these used 31 vCPU-minutes."]}}